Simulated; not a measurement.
{"formula": "Cs2Li2ZrTe4", "space_group": "C222", "property": "spin–orbit splittings at the band edges", "method": {"name": "r²SCAN with spin–orbit coupling", "program": "dft", "known_error": "In our tests on 11 semiconductors with no atom heavier than tellurium, r²SCAN's split-off energies were typically 5% under the measured ones (in Carrier and Wei, arXiv:cond-mat/0403409), while its gaps are usually too narrow, and its spin splittings have had only one test against measurement (Sakano et al., arXiv:1205.3005)."}, "notes": ["The bands, and so the gap, were made self-consistent with spin–orbit coupling, with no atom moved.", "Coordinates of k are in the reciprocal axes of the conventional cell.", "The remaining notes are on the crystal's structure and ground state.", "The gap in r²SCAN+rVV10 is typically 20 to 30% too narrow, by our tests."], "values": {"r²SCAN_gap_without_the_coupling_eV": 2.0, "r²SCAN_gap_with_the_coupling_eV": 1.96, "valence_top_at": "near k = (0, 0, 0.48)", "conduction_bottom_at": "near k = (0, 0.5, 0)", "valence_spin_splitting_meV": 6, "valence_spin_splitting_coefficient_α_eV_Å": 0.16, "conduction_spin_splitting_meV": 4}, "structure": {"cell": {"a": 6.704, "b": 14.946, "c": 6.697}, "sites": [["Cs", "4k", 0.25, 0.25, 0.2623], ["Li", "2a", 0, 0, 0], ["Li", "2c", 0.5, 0, 0.5], ["Zr", "2b", 0, 0.5, 0], ["Te", "8l", 0.2404, 0.398, 0.761]], "relaxed_in": "r²SCAN+rVV10", "starting_structure": "a calculated one, made by putting other elements into a structure from the Materials Project or the Crystallography Open Database and relaxing it with the learned potential PET-OMat"}, "ground_state": {"method": "r²SCAN+rVV10", "program": "dft", "energy_above_hull_meV_per_atom": 0, "magnetic_order": "none"}, "notes_on_the_results": {"notes": ["Without the coupling, neither edge is a threefold level that lies clear of the other bands, so no split-off energy is given.", "Spins at the valence edge: the band's two branches lie 6.3 meV apart. The edge lies 0.020 Å⁻¹ from the zone-boundary point k = (0, 0, 0.5), where time reversal makes them meet, and 1.3 meV higher than the band there. Near that point they part by 2αk, with a linear coefficient α of 0.16 eV Å along [0 0 1], 0.07 along [1 0 0], and next to nothing at right angles to both. The spins point towards the point or away from it, in a radial pattern. Their component along any one axis makes up at most 83% of their squared length, with each direction of k weighted by its splitting squared. Rashba's pattern makes up 0% of the spins' squared length, with the same weights.", "Spins at the conduction edge: the band's two branches lie 4.2 meV apart. The edge is a valley away from the k-points at which time reversal makes them meet, so it has no linear coefficient. Of such points the band comes nearest to the edge at Γ, 23 meV higher, near which its branches part by 2αk, with α of 0.05 eV Å along [0 0 1], under 0.05 along [1 0 0], and next to nothing at right angles to both."]}, "run_times": {"this_property": ["r²SCAN single point, 2 runs (9 atoms): 13 s (36 k-points) and 23 s (120 k-points) on 4 vCPUs (AMD EPYC).", "r²SCAN single point with band energies, 3 runs (9 atoms, 36 k-points): from 7 s (bands at 8 k-points) to 21 s (bands at 27 k-points) on 4 vCPUs (AMD EPYC), summing to 43 s.", "r²SCAN+SOC single point with band energies (9 atoms, 36 k-points, with a search for the band edges over many further k-points): 40 s on 16 vCPUs (AMD EPYC).", "Together these used 16 vCPU-minutes."]}}